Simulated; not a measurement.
{"formula": "InAl3P4", "space_group": "P-43m", "property": "a dopant's or impurity's charge states, levels and formation energy", "of": {"defect": "Mo on In's site"}, "series": ["Guests on In's site in InAl3P4 (P-43m)", "Mo on In's site in different crystals"], "results": {"r²SCAN": {"method": {"name": "r²SCAN supercell at one k-point, searched from several starting structures in PBEsol, corrected for its size, and set against HSE06's band edges, with the energies of the states that are stable or nearly so from a larger supercell of 96 atoms", "program": "VASP 6.6.1 for the supercells and the alignment of the band edges, and our DFT code for the host's permittivities, gap in HSE06 and competing phases, with our own scripts for the search, the relaxations and the size correction", "known_error": "As it's run here, against 33 measured levels of 4d and 5d metals on a site (21 in Si or Ge), this method was 0.18 eV off on average, or 14% of the gap (35% at worst), and mostly too high, where guessing mid-gap is 26% off. Any that it didn't find in the gap (5) count as at its edge. That passed our mark. The tests of the method as it's run here weren't blind: the calculation, and our rules for which values count, were refined after results on those cases had been seen, though nothing was fitted to them. Formation energies were checked only for 8 interstitial 3d metals in Si, and were 0.43 eV (16%) from measured ones on average, and mostly too low.", "formation_energies": "They are VASP's, all lowered by 0.02 eV, which is our DFT code's difference from it on single points at a charge of +1, each with its own elements. That is because VASP's PAW files here are lighter."}, "values": {"host_band_gap_in_HSE06_eV": 2.4, "stable_charges": [1, 0, -1], "transition_levels": [{"charges": "+1/0", "above_valence_band_eV": 1.51, "below_conduction_band_eV": 0.89}, {"charges": "0/-1", "above_valence_band_eV": 2.08, "below_conduction_band_eV": 0.32}], "formation_energy_with_fermi_level_at_valence_band_top_eV": {"+2": 1.62, "+1": 1.51, "0": 3.02, "-1": 5.11, "-2": 7.67}, "formation_energy_with_fermi_level_in_mid_gap_eV": 2.71, "growth_for_these_energies": {"favours_the_defect": "most", "chemical_potentials_from_elements_at_0_K_eV": {"Mo": -0.66, "In": 0.0}, "in_equilibrium_with": ["the phases into which the crystal would decompose, in its place", "solid InP from the Materials Project", "solid MoP from the Materials Project"]}, "unpaired_electrons": {"+1": 2, "0": null, "-1": 0}, "capture_of_a_carrier": {"charge_before": 0, "captures": "hole", "zero_phonon_line_eV": 1.51, "relaxation_energy_eV": 0.22, "mean_phonon_energy_meV": 39, "huang_rhys_factor": 5.7, "classical_barrier_to_nonradiative_capture_eV": 1.9, "emission_peak_if_radiative_eV": 1.29, "emission_width_at_300_K_eV": 0.27}}, "bader_charges": {"method": "Bader's partition of r²SCAN's density in our DFT code, on VASP's structures and spins, in units of e. They are usually much smaller than formal charges.", "by_the_cell's_charge": {"+1": {"guest": 1.09, "atom_that_it_replaces": 0.95, "nearest_neighbours": [{"element": "P", "count": 4, "mean_charge": -1.75, "in_the_perfect_crystal": -1.89}]}, "0": {"guest": 1.01, "atom_that_it_replaces": 0.95, "nearest_neighbours": [{"element": "P", "count": 4, "mean_charge": -1.88, "in_the_perfect_crystal": -1.89}]}, "−1": {"guest": 0.79, "atom_that_it_replaces": 0.95, "nearest_neighbours": [{"element": "P", "count": 4, "mean_charge": -1.93, "in_the_perfect_crystal": -1.89}]}}}, "second_code": {"method": "Our DFT code repeated the stable states in r²SCAN as single points on VASP's structures and spins, with its own PAW files and its own energies of the elements. It then searched each for a lower electronic state, with the spin free and the atoms held. The structures, the band edges, any change in a larger supercell and any hydrogen-like estimate are taken from the first calculation, so those aren't checked.", "levels_above_valence_band": {"(+1/0)": {"VASP_eV": 1.51, "dft_eV": 1.51, "difference_as_percent_of_the_gap": -0.1}, "(0/−1)": {"VASP_eV": 2.08, "dft_eV": 2.1, "difference_as_percent_of_the_gap": 0.7}}, "formation_energy_from_the_elements_in_mid_gap": {"VASP_eV": 2.07, "difference_as_percent": -0.9}, "search_by_charge": {"+1": "It found no state more than 0.05 eV lower.", "0": "It found no state more than 0.05 eV lower.", "−1": "It found no state more than 0.05 eV lower."}}}, "HSE06": {"method": {"name": "HSE06 supercell at one k-point, with the atoms relaxed from where r²SCAN left them after a search in PBEsol, and corrected for its size, with r²SCAN's changes of energy in a larger supercell of 96 atoms", "program": "Our DFT code, after the semilocal runs in VASP 6.6.1, with our own scripts for the search, the relaxations and the size correction", "known_error": "As it's run here, against 33 measured levels of 4d and 5d metals on a site (21 in Si or Ge), this method was 0.12 eV off on average, or 10% of the gap (32% at worst), and mostly too high, where guessing mid-gap is 26% off. Any that it didn't find in the gap (6) count as at its edge. That passed our mark. The tests of the method as it's run here weren't blind: the calculation, and our rules for which values count, were refined after results on those cases had been seen, though nothing was fitted to them."}, "values": {"host_band_gap_eV": 2.4, "stable_charges": [1, 0, -1], "transition_levels": [{"charges": "+1/0", "above_valence_band_eV": 1.36, "below_conduction_band_eV": 1.05}, {"charges": "0/-1", "above_valence_band_eV": 2.0, "below_conduction_band_eV": 0.41}], "capture_of_a_carrier": {"charge_before": 0, "captures": "hole", "zero_phonon_line_eV": 1.36, "relaxation_energy_eV": 0.23, "mean_phonon_energy_meV": 41, "huang_rhys_factor": 5.7, "classical_barrier_to_nonradiative_capture_eV": 1.36, "emission_peak_if_radiative_eV": 1.12, "emission_width_at_300_K_eV": 0.28}}}, "DD-RSH-CAM": {"method": {"name": "DD-RSH-CAM supercell at one k-point, with the atoms relaxed from where r²SCAN left them after a search in PBEsol, and corrected for its size, with r²SCAN's changes of energy in a larger supercell of 96 atoms", "program": "Our DFT code, after the semilocal runs in VASP 6.6.1, with our own scripts for the search, the relaxations and the size correction", "known_error": "As it's run here, against 31 measured levels of 4d and 5d metals on a site (21 in Si or Ge), this method was 0.17 eV off on average, or 13% of the gap (32% at worst), and mostly too high, where guessing mid-gap is 25% off. Any that it didn't find in the gap (6) count as at its edge. That passed our mark. It gave no value for 2 more. The tests of the method as it's run here weren't blind: the calculation, and our rules for which values count, were refined after results on those cases had been seen, though nothing was fitted to them."}, "values": {"host_band_gap_eV": 2.55, "stable_charges": [1, 0, -1, -2], "transition_levels": [{"charges": "+1/0", "above_valence_band_eV": 1.41, "below_conduction_band_eV": 1.14}, {"charges": "0/-1", "above_valence_band_eV": 2.07, "below_conduction_band_eV": 0.48}, {"charges": "-1/-2", "above_valence_band_eV": 2.53, "below_conduction_band_eV": 0.02}], "capture_of_a_carrier": {"charge_before": 0, "captures": "hole", "zero_phonon_line_eV": 1.41, "relaxation_energy_eV": 0.25, "mean_phonon_energy_meV": 40, "huang_rhys_factor": 6.2, "classical_barrier_to_nonradiative_capture_eV": 1.36, "emission_peak_if_radiative_eV": 1.16, "emission_width_at_300_K_eV": 0.29}}}}, "formation_energy_from_the_elements_in_mid_gap": {"about": "The guest comes from its element at 0 K, and any atom that it replaces returns to its own, so no compound limits their chemical potentials. The Fermi level is in the middle of HSE06's gap, and each method has its own lowest charge there. The elements have r²SCAN's structures and magnetic orders in each method, but for weak moments and moves worth under 0.05 eV, and any change that r²SCAN found in a larger supercell is added in each, unless the notes on HSE06 say otherwise. Unless it's noted otherwise, the r²SCAN and rev-vdW-DF2 values are VASP's, shifted by our DFT code's difference from it on single points in r²SCAN. The HSE06 value comes from the same code and supercells as its levels, with no dispersion forces. The rev-vdW-DF2 value comes from single points in VASP on r²SCAN's structures and spins, at each charge within 0.5 eV of the lowest in r²SCAN. HSE06's and rev-vdW-DF2's formation energies haven't been checked against measurements. HSE06's value rests on elemental Mo, and a hybrid is poorly suited to a metal with partly filled d bands.", "r²SCAN": {"program": "VASP, shifted towards our DFT code", "charge": 1}, "HSE06": {"program": "our DFT code", "charge": 1, "energy_eV": 2.11, "by_charge_with_fermi_level_at_valence_band_top_eV": {"+1": 0.91, "0": 2.27, "−1": 4.26}}, "rev-vdW-DF2": {"program": "VASP, shifted towards our DFT code", "charge": 1, "energy_eV": 2.23}}, "explaining_quantities": {"about": "These are for the first supercell, and the charges that came out stable, except those whose energy is only an estimate. Each functional relaxes from the last one's structure, and stops once it's predicted to gain under 8 meV more (16 in r²SCAN, after its first step), so distances may be a few hundredths of an Å off its own minimum, or still the last one's. One k-point can split bonds that should be equal, by as much as 6% for a soft centre in a narrow gap, and so a splitting of that size doesn't show a real distortion. A guest's move off its site may be false too. Orbitals are Kohn–Sham ones at the supercell's one k-point, which misses the band edges, and count from that functional's own valence-band top with no correction for the cell's charge, so they aren't transition levels. The nearest atoms needn't all be bonded.", "host_band_edges_on_r²SCAN's_structure_with_the_mean_potentials_aligned": {"r²SCAN": {"valence_band_top_eV": 0.0, "conduction_band_bottom_eV": 2.06}, "HSE06": {"valence_band_top_eV": -0.28, "conduction_band_bottom_eV": 2.12}}, "host_static_permittivity_in_r²SCAN_principal_values": [10.2, 10.2, 10.2], "r²SCAN": {"moments_and_shares": "within VASP's atomic spheres", "nearest_atoms_of_the_replaced_atom_Å": {"P": [2.52, 2.52, 2.52, 2.52]}, "by_charge": {"+1": {"nearest_atoms_Å": {"P": [2.4, 2.4, 2.41, 2.41]}, "guest_off_its_site_Å": 0.01, "largest_move_of_a_host_atom_Å": 0.13, "the_cell's_moment_μB": 2, "moment_on_the_guest_μB": 1.64, "highest_filled_orbital": {"eV": -0.12, "percent_on_the_guest": 64}, "lowest_empty_orbital": {"eV": 1.48, "percent_on_the_guest": 65}}, "0": {"is_settled": false, "nearest_atoms_Å": {"P": [2.43, 2.43, 2.44, 2.44]}, "guest_off_its_site_Å": 0.08, "largest_move_of_a_host_atom_Å": 0.14, "the_cell's_moment_μB": 3, "moment_on_the_guest_μB": 2.16, "highest_filled_orbital": {"eV": 1.29, "percent_on_the_guest": 66}, "lowest_empty_orbital": {"eV": 1.78, "percent_on_the_guest": 66}}, "-1": {"nearest_atoms_Å": {"P": [2.38, 2.38, 2.38, 2.39]}, "guest_off_its_site_Å": 0.01, "largest_move_of_a_host_atom_Å": 0.15, "the_cell's_moment_μB": 0, "highest_filled_orbital": {"eV": 1.66, "percent_on_the_guest": 84}, "lowest_empty_orbital": {"eV": 2.33, "percent_on_the_guest": 53}}}}, "HSE06": {"moments_and_shares": "Hirshfeld's and Voronoi's, in our DFT code", "nearest_atoms_of_the_replaced_atom_Å": {"P": [2.52, 2.52, 2.52, 2.52]}, "by_charge": {"+1": {"nearest_atoms_Å": {"P": [2.38, 2.38, 2.38, 2.39]}, "guest_off_its_site_Å": 0.02, "largest_move_of_a_host_atom_Å": 0.15, "the_cell's_moment_μB": 2, "moment_on_the_guest_μB": 1.61, "highest_filled_orbital": {"eV": -0.32, "percent_on_the_guest": 27}, "lowest_empty_orbital": {"eV": 1.89, "percent_on_the_guest": 36}}, "0": {"nearest_atoms_Å": {"P": [2.42, 2.42, 2.42, 2.42]}, "guest_off_its_site_Å": 0.08, "largest_move_of_a_host_atom_Å": 0.15, "the_cell's_moment_μB": 3, "moment_on_the_guest_μB": 2.22, "highest_filled_orbital": {"eV": 1.12, "percent_on_the_guest": 37}, "lowest_empty_orbital": {"eV": 2.18, "percent_on_the_guest": 36}}, "-1": {"nearest_atoms_Å": {"P": [2.46, 2.46, 2.47, 2.47]}, "guest_off_its_site_Å": 0.01, "largest_move_of_a_host_atom_Å": 0.1, "the_cell's_moment_μB": 4, "moment_on_the_guest_μB": 2.8, "highest_filled_orbital": {"eV": 1.46, "percent_on_the_guest": 39}, "lowest_empty_orbital": {"eV": 2.45, "percent_on_the_guest": 37}}}}, "DD-RSH-CAM": {"moments_and_shares": "Hirshfeld's and Voronoi's, in our DFT code", "nearest_atoms_of_the_replaced_atom_Å": {"P": [2.52, 2.52, 2.52, 2.52]}, "by_charge": {"+1": {"nearest_atoms_Å": {"P": [2.38, 2.38, 2.38, 2.38]}, "guest_off_its_site_Å": 0.02, "largest_move_of_a_host_atom_Å": 0.15, "the_cell's_moment_μB": 2, "moment_on_the_guest_μB": 1.69, "highest_filled_orbital": {"eV": -0.42, "percent_on_the_guest": 12}, "lowest_empty_orbital": {"eV": 2.07, "percent_on_the_guest": 34}}, "0": {"nearest_atoms_Å": {"P": [2.42, 2.42, 2.42, 2.42]}, "guest_off_its_site_Å": 0.09, "largest_move_of_a_host_atom_Å": 0.16, "the_cell's_moment_μB": 3, "moment_on_the_guest_μB": 2.3, "highest_filled_orbital": {"eV": 1.02, "percent_on_the_guest": 35}, "lowest_empty_orbital": {"eV": 2.38, "percent_on_the_guest": 35}}, "-1": {"nearest_atoms_Å": {"P": [2.47, 2.47, 2.47, 2.47]}, "guest_off_its_site_Å": 0.01, "largest_move_of_a_host_atom_Å": 0.1, "the_cell's_moment_μB": 4, "moment_on_the_guest_μB": 2.88, "highest_filled_orbital": {"eV": 1.39, "percent_on_the_guest": 38}, "lowest_empty_orbital": {"eV": 2.65, "percent_on_the_guest": 36}}, "-2": {"nearest_atoms_Å": {"P": [2.48, 2.48, 2.48, 2.48]}, "guest_off_its_site_Å": 0.01, "largest_move_of_a_host_atom_Å": 0.06, "the_cell's_moment_μB": 5, "moment_on_the_guest_μB": 3.3, "highest_filled_orbital": {"eV": 1.76, "percent_on_the_guest": 38}, "lowest_empty_orbital": {"eV": 3.11, "percent_on_the_guest": 2}}}}}, "structure": {"host": {"relaxed_in": "r²SCAN", "relaxed_by": "our DFT code", "cell": {"a": 5.579}, "sites": [["In", "1a", 0, 0, 0], ["Al", "3c", 0, 0.5, 0.5], ["P", "4e", 0.261, 0.261, 0.261]], "starting_structure": "an ordered model of a disordered alloy, made by putting other elements into a structure from the Materials Project or the Crystallography Open Database and relaxing it with the learned potential PET-OMat"}, "defect_in_r²SCAN": {"supercell_vectors_Å": [[-5.579, -5.579, 5.579], [-5.579, 5.579, 5.579], [-5.579, 0.0, -11.159]], "the_16_nearest_atoms_from_the_guest_by_charge_Å": {"+1": [["P", 1.39, 1.39, 1.38], ["P", -1.39, 1.39, -1.39], ["P", 1.39, -1.39, -1.39], ["P", -1.39, -1.39, 1.39], ["Al", 0.04, -2.79, 2.78], ["Al", -0.04, -2.78, -2.79], ["Al", -2.78, -2.79, -0.04], ["Al", -0.03, 2.79, 2.79], ["Al", 2.79, -2.79, 0.04], ["Al", 0.03, 2.78, -2.8], ["Al", -2.79, 2.79, 0.04], ["Al", 2.8, -0.04, 2.79], ["Al", -2.79, 0.04, 2.8], ["Al", -2.79, -0.04, -2.79], ["Al", 2.8, 2.79, -0.04], ["Al", 2.79, 0.04, -2.8]], "0, not settled": [["P", 1.4, 1.46, 1.35], ["P", -1.4, 1.46, -1.36], ["P", 1.48, -1.29, -1.44], ["P", -1.48, -1.29, 1.44], ["Al", 0.02, -2.67, 2.76], ["Al", -0.01, -2.67, -2.77], ["Al", -2.8, -2.69, 0.0], ["Al", 2.81, -2.68, 0.0], ["Al", 2.8, 0.08, 2.76], ["Al", -2.79, 0.08, -2.76], ["Al", 0.0, 2.84, 2.75], ["Al", 0.01, 2.84, -2.76], ["Al", -2.82, 0.1, 2.81], ["Al", -2.79, 2.85, 0.02], ["Al", 2.79, 2.85, -0.03], ["Al", 2.83, 0.1, -2.82]], "-1": [["P", 1.37, 1.37, 1.37], ["P", -1.38, 1.37, -1.36], ["P", 1.38, -1.37, -1.37], ["P", -1.38, -1.37, 1.38], ["Al", 0.01, -2.76, -2.76], ["Al", -0.01, 2.77, -2.76], ["Al", -2.77, 0.01, -2.76], ["Al", -0.01, -2.76, 2.77], ["Al", 2.76, 2.77, 0.0], ["Al", 2.77, -2.77, -0.01], ["Al", -2.77, -2.77, 0.02], ["Al", 0.0, 2.77, 2.77], ["Al", 2.77, 0.01, 2.77], ["Al", -2.77, 2.77, 0.01], ["Al", 2.77, 0.0, -2.77], ["Al", -2.77, 0.0, 2.78]]}}}, "notes": {"on all the methods": ["Charges from +3 to −3 were calculated, in a supercell of 48 atoms whose images lie 9.7 Å apart. There, at one mean-value k-point, away from Γ, VASP relaxed 42 defect structures with PBEsol, and then, with r²SCAN, the best at each charge that the defect held. A relaxation stops, often at its first step in the second functional, once it is predicted to gain under 4 meV more in the first or 8 meV in the second (16 after its first step), and that gain is counted. One that runs out of steps may have up to 50 meV left. The size correction (after Kumagai and Oba) uses a static permittivity of 10.2. Of the structures in PBEsol, 16 began from random distortions, at charges of +2, +1, 0 and −1. Where PBEsol left other forms near the best there, the lowest few were relaxed in r²SCAN too. That stage found no clearly lower state that is counted. Afterwards the best structure was relaxed again in r²SCAN with another net moment: 4 μB at −1, 5 μB at −2 and 4 μB at −3. Such starting structures were picked by the spins that a hybrid or a second code had found in a first pass, by close d orbitals, or by the next charge's new spin. That gave a lower state, in the first supercell by 0.37 eV at −2 (from 1 to 5 μB) and 0.24 eV at −3 (from 0 to 4 μB). With 4 μB at −1 it is lower in the first supercell but higher in the larger one, and isn't counted. At the end the best structure was also tried with the net moment that a hybrid had found in a first pass: 4 μB at −1. That one was relaxed in r²SCAN in the first supercell and, if it was sound there, in the larger one, which decides. At −1 it gave no clearly lower state that is counted in r²SCAN.", "Only the nearest neighbours are listed, so longer bonds may be left out.", "Every value leaves out spin–orbit coupling, which in r²SCAN narrows the host's gap by 0.04 eV (2%).", "The host was relaxed with its symmetry kept. On a coarser k-mesh that both codes took, VASP's gap with the supercell's PAW files differs from our DFT code's in HSE06 by +0.001 eV (+0.1%), and in DD-RSH-CAM by +0.004 eV (+0.1%).", "DD-RSH-CAM's share of exact exchange comes from the electronic permittivity in r²SCAN, and wasn't made self-consistent. Fitted to the screening in the random-phase approximation on r²SCAN's bands, its inverse range is 1.23 Å⁻¹.", "The search can still miss a lower structure. In 91 settled defects of a random sample, twelve further random starting structures at each charge that they held lowered the least energy at some Fermi level by over 0.1 eV in 11, in r²SCAN's first supercell. The median of those falls was 0.4 eV (17% of the gap), and the largest 1.9 eV. Counting unstable charges too, 27 of 424 states fell by over 0.1 eV. This record's values include no such further random structures.", "To scale any error here, 0.1 eV is 4.2% of this crystal's gap in HSE06. The tests and other runs of ours that the methods' notes cite mostly used earlier builds of the programs."], "on r²SCAN": ["At a charge of −1, HSE06's search found another spin lower, by up to 0.30 eV. That may not have been run or counted in r²SCAN, so its energy there may be too high, and a level wrong or missing.", "Aligned by the mean electrostatic potential, HSE06's valence-band top lies 0.28 eV below r²SCAN's, and its conduction-band bottom 0.06 eV above r²SCAN's, whose gap is 2.06 eV with the supercell's settings. Unless it is said below, a deep level stays put while those edges move, so its depth changes by that edge's shift.", "With r²SCAN, VASP also relaxed the states that are stable or nearly so in a larger supercell, of 96 atoms whose images lie 13.7 Å apart, and corrected them likewise. That changed their energies by −0.09 eV at +2, −0.04 eV at +1, −0.04 eV at 0, −0.11 eV at −1 and −0.13 eV at −2. The results include those changes, while the structures and the relaxation that follows a capture are the first cell's. Any other charge takes the change of the nearest one that was repeated. Counting from the valence-band top, the first cell alone gave (+1/0) at 1.51 eV; (0/−1) at 2.16 eV.", "At a charge of +1, with two unpaired electrons and 87% of the atoms' spin on one Mo, it has 4 P at 2.40 Å, where In had 4 P at 2.52 Å. At a charge of 0, with three unpaired electrons and 88% of the atoms' spin on one Mo, it has 4 P at 2.43 Å, where In had 4 P at 2.52 Å. At a charge of −1, it has 4 P at 2.38 Å, where In had 4 P at 2.52 Å.", "These energies put the crystal 12 meV per atom above its competing phases of other formulas, which is within the functional's error, so it is taken as level with them, which narrows the chemical potentials' range or fixes them.", "At a charge of 0 the defect can capture a hole from the valence-band top, which frees 1.51 eV. The atoms then move, by 1.6 amu^½ Å in mass-weighted distance, and give 0.22 eV to phonons, so the emission peaks at 1.29 eV. Of that relaxation, 0.06 eV is the correction for the cell's size, mostly for the ions' polarisation beyond it. The motion and its forces are only those within the cell. By the forces that set off that motion, the phonons' mean energy is 39 meV, and so the Huang–Rhys factor is 5.7. That makes the band 0.22 eV wide at half its height in the cold, and 0.27 eV at 300 K. The two states' parabolas cross 1.9 eV up, which is the classical barrier to capture without light. Any error in HSE06's gap passes into these energies. Stiff modes rule the phonons' mean energy, so the Huang–Rhys factor is a lower bound. This isn't the light of a transition within Mo's own d or f shells, which wasn't calculated. In our tests of an earlier version of this method in GaN, emission peaks were 0.15 to 0.9 eV too low, or 4 to 26% of its gap.", "Where Mo has a partly filled d or f shell, its levels are less sure, since r²SCAN misplaces such a shell. The spin isn't settled, since in the first supercell, with one unpaired electron the charge of 0 lies only about 0.02 eV higher than with three.", "With the Fermi level at the valence-band top, the formation energy is 11.10 eV at a charge of −3. By these runs that charge is never stable, and in a larger cell the defect may not keep it.", "HSE06 often makes so wide a gap too narrow, by a few tenths of an eV or, in the widest, by over 2 eV, so levels may lie further from one edge or both than is given, and one just inside the true gap may be missed. The edges' error also passes into the formation energies of charged states, and of those with a shallow or localised carrier.", "The chemical potentials rest on energies at 0 K in r²SCAN, by our DFT code, of the elements, the host and any competing phases, each relaxed within its symmetry and searched for lower magnetic states in small cells. Those phases were picked from lists of known and predicted crystals by earlier calculations and learned potentials' estimates, so one may have been missed. Unmeasured cells that seem to be only the host with a little of the guest weren't counted.", "The formation energy depends only on the difference between the two chemical potentials, and other pairs may give the same."], "on HSE06": ["Our DFT code then relaxed the perfect cell and twelve of the defect's structures in HSE06, on the same lattice. The perfect cell's atoms moved by up to 0.01 Å, which gained 0.00 eV, and the defect's structures were given the same moves beforehand. The valence-band top and the gap of 2.40 eV are HSE06's by our DFT code for the crystal's own cell, whose atoms were relaxed likewise, but on a k-mesh and with its symmetry kept. That hardly changed the gap.", "At each structure's end our DFT code searched for a lower electronic state, with the net spin free. The atoms were held in that search, so it can miss a state that is lower only once they have moved. At a charge of −1 the state that counts is that search's, with four unpaired electrons, and lies 0.30 eV below the state with two unpaired electrons from which the search began, which is part of its gain on relaxing. At a charge of −3 it found a state 0.16 eV lower, with a net moment of 4.0 μB, which isn't counted, since a carrier is in a band or a wide orbital there, which gains too much by exchange with itself in so small a cell.", "With r²SCAN, VASP also relaxed the states that are stable or nearly so in a larger supercell, of 96 atoms whose images lie 13.7 Å apart, and corrected them likewise. That changed their energies by −0.09 eV at +2, −0.04 eV at +1, −0.04 eV at 0, −0.11 eV at −1 and −0.13 eV at −2. HSE06 wasn't run in that cell, and its energies at those charges are given the same changes. Any other charge takes the change of the nearest one that was repeated. But the hybrid's state takes −0.01 eV at −1 instead, which is r²SCAN's change for another of its structures or spins.", "As the Fermi level rises through the gap, the defect's charge goes from +1 to 0, then −1. (+1/0) lies 1.36 eV above the valence-band top and 1.05 eV below the conduction-band bottom. (0/−1) lies 2.00 eV above the valence-band top and 0.41 eV below the conduction-band bottom.", "Counting from the valence-band top, the study from r²SCAN's energies, in the same gap, has (+1/0) at 1.51 eV; (0/−1) at 2.08 eV.", "At a charge of +1, with two unpaired electrons and 81% of the atoms' spin on one Mo, it has 4 P at 2.38 Å, where In had 4 P at 2.52 Å. At a charge of 0, with three unpaired electrons and 74% of the atoms' spin on one Mo, it has 4 P at 2.42 Å, where In had 4 P at 2.52 Å. At a charge of −1, with four unpaired electrons and 70% of the atoms' spin on one Mo, it has 4 P at 2.47 Å, where In had 4 P at 2.52 Å.", "The defect's own relaxation in HSE06 gained 0.02 eV at +3, 0.01 eV at +2, 0.01 eV at +1, 0.01 eV at 0, 0.32 eV at −1, 0.01 eV at −2 and 0.01 eV at −3.", "At a charge of 0 the defect can capture a hole from the valence-band top, which frees 1.36 eV. The atoms then move, by 1.7 amu^½ Å in mass-weighted distance, and give 0.23 eV to phonons, so the emission peaks at 1.12 eV. Of that relaxation, 0.06 eV is the correction for the cell's size, mostly for the ions' polarisation beyond it. The motion and its forces are only those within the cell. By the forces that set off that motion, the phonons' mean energy is 41 meV, and so the Huang–Rhys factor is 5.7. That makes the band 0.23 eV wide at half its height in the cold, and 0.28 eV at 300 K. The two states' parabolas cross 1.4 eV up, which is the classical barrier to capture without light. Any error in HSE06's gap passes into these energies. Stiff modes rule the phonons' mean energy, so the Huang–Rhys factor is a lower bound. This isn't the light of a transition within Mo's own d or f shells, which wasn't calculated. This hybrid's light, as it's calculated here, wasn't checked against measurement.", "Where Mo has a partly filled d or f shell, its levels are less sure, since its starting structures and spins come from semilocal functionals, and a hybrid too can misplace such a shell.", "HSE06 often makes so wide a gap too narrow, by a few tenths of an eV or, in the widest, by over 2 eV, so levels may lie further from one edge or both than is given, and one just inside the true gap may be missed."], "on DD-RSH-CAM": ["Our DFT code then relaxed the perfect cell and twelve of the defect's structures in DD-RSH-CAM, on the same lattice. The perfect cell's atoms hardly moved. The valence-band top and the gap of 2.55 eV are DD-RSH-CAM's by our DFT code for the crystal's own cell, whose atoms were relaxed likewise, but on a k-mesh and with its symmetry kept. That hardly changed the gap. DD-RSH-CAM's share of exact exchange falls from 100% at short range to 13% at long range, which is the inverse of the crystal's electronic permittivity, and is half way between at 0.4 Å.", "At each structure's end our DFT code searched for a lower electronic state, with the net spin free. The atoms were held in that search, so it can miss a state that is lower only once they have moved. At a charge of −1 the state that counts is that search's, with four unpaired electrons, and lies 0.28 eV below the state with no net spin from which the search began, which is part of its gain on relaxing. At a charge of −3 it found a state 0.27 eV lower, with a net moment of 4.0 μB, which isn't counted, since a carrier is in a band or a wide orbital there, which gains too much by exchange with itself in so small a cell.", "With r²SCAN, VASP also relaxed the states that are stable or nearly so in a larger supercell, of 96 atoms whose images lie 13.7 Å apart, and corrected them likewise. That changed their energies by −0.09 eV at +2, −0.04 eV at +1, −0.04 eV at 0, −0.11 eV at −1 and −0.13 eV at −2. DD-RSH-CAM wasn't run in that cell, and its energies at those charges are given the same changes. Any other charge takes the change of the nearest one that was repeated. But the hybrid's state takes −0.01 eV at −1 instead, which is r²SCAN's change for another of its structures or spins.", "As the Fermi level rises through the gap, the defect's charge goes from +1 to 0, then −1, then −2. (+1/0) lies 1.41 eV above the valence-band top and 1.14 eV below the conduction-band bottom. (0/−1) lies 2.07 eV above the valence-band top and 0.48 eV below the conduction-band bottom. (−1/−2) lies 2.53 eV above the valence-band top and 0.02 eV below the conduction-band bottom.", "Counting from the valence-band top, the study from r²SCAN's energies, in HSE06's gap of 2.4 eV, has (+1/0) at 1.51 eV; (0/−1) at 2.08 eV. That puts (+1/0) 0.89 eV and (0/−1) 0.32 eV below HSE06's conduction-band bottom.", "At a charge of +1, with two unpaired electrons and 84% of the atoms' spin on one Mo, it has 4 P at 2.38 Å, where In had 4 P at 2.52 Å. At a charge of 0, with three unpaired electrons and 77% of the atoms' spin on one Mo, it has 4 P at 2.42 Å, where In had 4 P at 2.52 Å. At a charge of −1, with four unpaired electrons and 72% of the atoms' spin on one Mo, it has 4 P at 2.47 Å, where In had 4 P at 2.52 Å. At a charge of −2, with five unpaired electrons and 66% of the atoms' spin on one Mo, it has 4 P at 2.48 Å, where In had 4 P at 2.52 Å.", "The defect's own relaxation in DD-RSH-CAM gained 0.04 eV at +3, 0.02 eV at +2, 0.01 eV at +1, 0.01 eV at 0, 0.29 eV at −1, 0.01 eV at −2 and 0.01 eV at −3.", "At a charge of 0 the defect can capture a hole from the valence-band top, which frees 1.41 eV. The atoms then move, by 1.8 amu^½ Å in mass-weighted distance, and give 0.25 eV to phonons, so the emission peaks at 1.16 eV. Of that relaxation, 0.05 eV is the correction for the cell's size, mostly for the ions' polarisation beyond it. The motion and its forces are only those within the cell. By the forces that set off that motion, the phonons' mean energy is 40 meV, and so the Huang–Rhys factor is 6.2. That makes the band 0.23 eV wide at half its height in the cold, and 0.29 eV at 300 K. The two states' parabolas cross 1.4 eV up, which is the classical barrier to capture without light. Any error in DD-RSH-CAM's gap passes into these energies. Stiff modes rule the phonons' mean energy, so the Huang–Rhys factor is a lower bound. This isn't the light of a transition within Mo's own d or f shells, which wasn't calculated. This hybrid's light, as it's calculated here, wasn't checked against measurement.", "Where Mo has a partly filled d or f shell, its levels are less sure, since its starting structures and spins come from semilocal functionals, and a hybrid too can misplace such a shell. That near the conduction-band bottom, and at so high a charge, (−1/−2) may not lie in the gap at all, given the error of the correction for the cell's size."]}, "run_times": ["HSE06 single point, with a search for lower states, in our DFT code, 2 runs (48 atoms): 54 to 195 s each on 8 vCPUs (AMD EPYC, Intel Xeon).", "HSE06 relaxation, with a search for lower states, in our DFT code, 13 runs (48 atoms): 34 to 636 s each on 8 vCPUs (AMD EPYC, Intel Xeon).", "HSE06 band edges of the host in our DFT code, 2 runs (8 atoms): 5 to 9 s each on 16 vCPUs (AMD EPYC).", "HSE06 relaxation of the host's own cell in our DFT code (8 atoms): 13 s on 8 vCPUs (AMD EPYC).", "DD-RSH-CAM single point, with a search for lower states, in our DFT code, 2 runs (48 atoms): 67 to 89 s each on 8 vCPUs (AMD EPYC).", "DD-RSH-CAM relaxation, with a search for lower states, in our DFT code, 13 runs (48 atoms): 33 to 1,562 s each on 8 vCPUs (AMD EPYC, Intel Xeon).", "DD-RSH-CAM band edges of the host in our DFT code, 2 runs (8 atoms): 6 to 10 s each on 16 vCPUs (AMD EPYC).", "DD-RSH-CAM relaxation of the host's own cell in our DFT code (8 atoms): 36 s on 8 vCPUs (Intel Xeon).", "HSE06 single point of a reference in our DFT code, 2 runs (1 atoms): 11 to 15 s each on 8 vCPUs (AMD EPYC).", "r²SCAN single point, with a search for lower states, in our DFT code, 4 runs (48 atoms): 23 to 170 s each on 8 vCPUs (AMD EPYC).", "r²SCAN single point of a reference in our DFT code, 2 runs (1 atoms): 4 to 12 s each on 8 vCPUs (AMD EPYC, Intel Xeon)."]}